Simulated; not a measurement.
{"formula": "LaCuAu", "space_group": "P-6m2", "property": "optical response and colour of a metal", "method": {"name": "r²SCAN", "program": "dft", "known_error": "In our tests on 21 metals, its reflectance near 633 nm missed the measured one by 4 percentage points in the median, but by 19 to 28 in copper, TiN and AuAl₂, and in an earlier test by 38 in VN."}, "notes": ["The spectrum is that of independent particles, without local fields or spin–orbit coupling. The free electrons' damping isn't calculated, but taken as 0.1 eV. The transitions between bands are smeared by 0.1 eV, and their lifetimes, which would smooth peaks and dips, are left out.", "A reflectance is a flat surface's at normal incidence, and the colour is that of its mirror reflection in daylight. They and ε are means over polarisations. The film is free-standing and has that mean ε, and the sunlight is AM1.5G. The sphere is far smaller than the wavelength, and a value for a range is a mean over photon energy. The dip is the lowest clear local minimum from 390 to 750 nm, and its place is only rough.", "r²SCAN puts the filled d bands of Cu and Au too high, so any transitions from them begin too low, in a true metal by some tenths of an eV. r²SCAN misplaces the f levels of La, so the transitions from or to them are unreliable.", "The lowest plasmon is taken as the first energy at which ε₁ rises through zero with an ε₂ under 2, or under 5 if that zero is sharp. The strongest peak of energy loss can lie far higher. Over 8 eV ε₁ often grazes zero, so the plasmon can be many eV wide, and another zero could have counted. Its energy hasn't been tested against measurement."], "structure": {"cell": {"a": 4.496, "c": 3.87}, "sites": [["La", "1a", 0, 0, 0], ["Cu", "1d", "1/3", "2/3", 0.5], ["Au", "1f", "2/3", "1/3", 0.5]], "relaxed_in": "r²SCAN", "starting_structure": "a calculated one from the Open Quantum Materials Database"}, "values": {"unscreened_plasma_energy_of_free_electrons_eV": 4.95, "least_unscreened_plasma_energy_over_polarisations_eV": 4.18, "polarisation_of_plasmon_and_onset": "across c", "lowest_plasmon_eV": 11.54, "interband_onset_eV": null, "reflectance_percent": {"450 nm": 44, "550 nm": 49, "633 nm": 73, "650 nm": 75}, "permittivity_at_633_nm": {"ε1": -10, "ε2": 6.7}, "dip_in_reflectance": {"wavelength_nm": 510, "reflectance_percent": 39}, "interband_ε2": {"0.5 eV": 58, "0.75 eV": 52, "1 eV": 44, "1.25 eV": 39, "1.5 eV": 19, "2 eV": 6.1, "3 eV": 8.4, "5 eV": 5.3}, "plasmonic_quality_−ε1/ε2_at_633_nm": 1.5, "colour_CIELAB": {"L*": 78, "a*": 16, "b*": 11, "C*": 19}, "sunlight_absorbed_by_an_opaque_piece_percent": 34, "daylight_through_a_10_nm_film_percent": 51, "width_of_hyperbolic_range_eV": 0.0, "absorption_of_a_small_sphere_in_water_um2_per_um3": {"400 to 700 nm": 28, "700 to 1350 nm": 3.5}, "mean_interband_ε2_from_800_to_2500_nm": 43}, "ground_state": {"method": "r²SCAN", "program": "dft", "energy_above_hull_meV_per_atom": 5, "magnetic_order": "none"}, "notes_on_the_results": {"notes": ["The free electrons' plasma energy is 4.95 eV (5.3 across c and 4.2 along c). The plasmon is given for light polarised across c, where the crystal conducts best. That polarisation's ε₁ first rises through zero at 4.89 eV, but with an ε₂ of 3.9 that is too damped to count as a plasmon. With such a loss a zero counts only if its width is under a fifth of its energy, and this one's width is 2.19 eV. The lowest zero that is sharp, or has little loss, is the plasmon at 11.54 eV.", "Up to 8 eV, the mean ε₂ of the transitions between bands has local peaks of 58 at 0.6 eV, 9.3 at 2.8 eV and 7.4 at 6.1 eV. For light polarised across c, the ε₂ of the transitions between bands is already over 1 at 0.3 eV, the lowest energy that is looked at, so no onset is given. A clear window, in which it stays under 1 just above the plasmon, is looked for only where the plasmon lies under 5 eV.", "At 633 nm, depending on the polarisation, it reflects 76% across c and 67% along c, a contrast of 9 points.", "Between 0.5 and 5 eV, a small sphere of it in water absorbs with its most prominent peak at 4.67 eV, where its cross-section for each volume is 79 μm² per μm³ and ε is −1.3 + 4.2i for the polarisation that absorbs most. The sphere's plasmon needs ε₁ near −3.5 and a small ε₂.", "From 5.03 eV to 6.10 eV, ε₁ is negative for one polarisation and positive for another, and that is the widest of several such stretches. But to count as hyperbolic it has to be larger in size than ε₂ in both, and no such range is 0.05 eV wide. Within that stretch it comes nearest at 5.57 eV, where ε is 1.8 + 4.7i across c and −2.1 + 5.4i along c.", "The remaining notes are on the crystal's structure and ground state.", "The crystal's relaxation began in space group Imm2 with 6 atoms in the primitive cell, and ended within 0.03 Å of the higher symmetry of space group P-6m2."]}, "run_times": {"this_property": ["r²SCAN single point with independent-particle optics (3 atoms, 1,100 k-points, 58 bands, k·p interpolation between the k-points): 36 s on 4 vCPUs (AMD EPYC)."]}}